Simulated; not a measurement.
{"formula": "La2Y2Sn2O", "space_group": "I4/mmm", "property": "surface energy and work function", "of": {"face": "(1 0 1)", "terminations": ["YO, with La at 0.79 Å beneath it as cut", "La, with Sn at 0.88 Å beneath it as cut"]}, "method": {"name": "r²SCAN on a slab", "program": "dft", "known_error": "In our r²SCAN tests on four faces of Fe and Ni, work functions were 0.25 to 1.0 eV too low, and Fe's mean surface energy matched measurement; other magnets' are untested."}, "notes": ["The slab was started in the crystal's magnetic order, and no other was tried at the face.", "The surface stress is rough: in our test on one face of a metal, it went from 0.8 to 1.9 N/m with the mesh and the thickness.", "The cut breaks 9.5 La–Sn (3.39 Å), 9.5 La–Y (3.86 Å), 4.7 Y–Sn (3.25 Å), 4.7 Y–Y (3.29 Å), 2.4 La–O (3.08 Å) and 2.4 Y–O (2.33 Å) bonds per nm², for the two new faces together.", "The slab's two sides differ, so its energy and stress are their means, and any pair of numbers is in the order of the terminations.", "The slab is bare and stoichiometric. A learned potential (PET-OMat) chose its cut and starting positions, from which r²SCAN relaxed it, with its middle held. A reconstruction may have been missed, and no other thickness was tried.", "The values leave out spin–orbit coupling.", "The remaining notes are on the crystal's structure and ground state.", "r²SCAN can give a metal moments that are too large, or that the real one lacks, and can choose the wrong order."], "values": {"mean_surface_energy_J_per_m2": 1.07, "work_function_eV": [2.39, 2.62], "mean_tensile_surface_stress_averaged_over_directions_N_per_m": 1.0, "outer_atoms_move_out_from_slab_middle_A": [{"Y": -0.01, "O": -0.21}, {"La": -0.44}]}, "structure": {"cell": {"a": 4.657, "c": 17.518}, "sites": [["La", "4e", 0, 0, 0.1758], ["Y", "4c", 0, 0.5, 0], ["Sn", "4e", 0, 0, 0.3706], ["O", "2a", 0, 0, 0]], "relaxed_in": "r²SCAN", "starting_structure": "a guess, made by putting other elements into another crystal's structure, and relaxing or resizing it with learned potentials", "slab": {"atoms": 21, "thickness_A": 13.5, "surface_cell": {"a": 4.66, "b": 9.36, "gamma": 104.4}}}, "ground_state": {"method": "r²SCAN", "program": "dft", "energy_above_hull_meV_per_atom": 0, "magnetic_order": "ferromagnetic"}, "notes_on_the_results": {"notes": ["Another cut of this face gives 1.06 J/m²."]}, "run_times": {"this_property": ["The learned potential PET-OMat, first guess at the structure, which DFT may not use (7 atoms): 9 s on 4 vCPUs (Intel Xeon).", "The learned potential PET-OMat, screening and relaxations of candidate slabs, 3 runs (at most 96 atoms): from 41 s (1 face) to 3.4 min (13 faces) on 16 vCPUs (AMD EPYC), summing to 4.9 min.", "r²SCAN relaxation in a fixed cell, 5 runs (spin-polarised, cell with vacuum): from 36 s (14 atoms, 64 k-points, 7 steps) to 4.3 min (21 atoms, 32 k-points, 6 steps) on 16 vCPUs, summing to 15 min.", "r²SCAN single point, 10 runs (spin-polarised): from 18 s (14 atoms, 144 k-points, cell with vacuum) to 7.6 min (21 atoms, 60 k-points, cell with vacuum) on 16 vCPUs, summing to 32 min.", "Together these used 14 vCPU-hours.", "These runs were for 5 cuts of its faces together."]}}